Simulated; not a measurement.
{"formula": "Co2SiO4", "space_group": "Pnma", "property": "the elastic constants, and the bulk, shear and Young's moduli", "method": {"name": "small strains, starting from the crystal as relaxed in r²SCAN", "program": "our DFT code", "run_in": "r²SCAN", "as_run": ["Our DFT code strained the relaxed crystal, in r²SCAN."], "in_general": "The cell is strained slightly along each independent direction, its atoms are relaxed, and the elastic constants are read from the stresses, in the ground state's own method and magnetic order. The moduli are Hill's means for a dense polycrystal at 0 K. They say how a perfect crystal gives at first, and nothing of when it yields or breaks. Our DFT code, VASP or ABINIT gives the forces and stresses, and our own scripts fit the constants to them. Outside our DFT code they also relax the atoms, and they correct VASP's stress for its cutoff."}, "notes": ["Our DFT code strained the relaxed crystal, in r²SCAN."], "caution": "Some of these results are doubtful; see the notes after them.", "structure": {"cell": {"a": 10.23, "b": 5.98, "c": 4.782}, "sites": [["Co", "4a", 0, 0, 0], ["Co", "4c", 0.2229, 0.25, 0.4926], ["Si", "4c", 0.4044, 0.25, 0.9281], ["O", "4c", 0.052, 0.25, 0.7144], ["O", "4c", 0.4078, 0.25, 0.2676], ["O", "8d", 0.1648, 0.5325, 0.2806]], "relaxed_in": "r²SCAN", "starting_structure": "a measured one from the Crystallography Open Database"}, "values": {"bulk_modulus_in_GPa": null, "shear_modulus_in_GPa": null, "Young's_modulus_in_GPa": null}, "notes_on_the_results": {"notes": ["Stiffness: no reliable result. A strained cell lies 0.4 meV per atom higher than it would if its stress were linear in the strain, so the stresses give no reliable elastic constants. That can happen where a strain lets an open shell's orbitals or spins settle into another state, or where the crystal is near an instability.", "A linear fit to the stresses all the same gives, in GPa, C₁₁ = 199, C₁₂ = 107, C₁₃ = 107, C₂₂ = 232, C₂₃ = 111, C₃₃ = 302, C₄₄ = 62.2, C₅₅ = 64.1, C₆₆ = 53.1 (atoms relaxed under strains of about 1%, x along a and y in the plane of a and b, averaged over magnetic domains). Hill's mean of those gives a bulk modulus of 152 GPa and a shear modulus of 62.1 GPa. These numbers may be far off, and don't count as results."]}, "run_times": {"this_calculation": ["Our DFT code, r²SCAN relaxation in a fixed cell for the elastic constants, with its SCF unconverged, 4 runs (28 atoms, 64 k-points, spin-polarised): 3.0 to 5.0 min each on 16 vCPUs, summing to 16 min.", "Our DFT code, r²SCAN relaxation in a fixed cell for the elastic constants, 4 runs (28 atoms, 64 k-points, spin-polarised): from 9.3 min (8 steps) to 21 min (11 steps) on 32 vCPUs, summing to 61 min.", "Our DFT code, r²SCAN relaxation in a fixed cell for the elastic constants, 9 runs (28 atoms, 64 k-points, spin-polarised): from 8.5 min (7 steps) to 23 min (8 steps) on 16 vCPUs, summing to 2.1 h.", "Together these used 70 vCPU-hours."]}}